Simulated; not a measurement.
{"formula": "Co3Rh2Pt2", "space_group": "C2/m", "property": "magnetic ground state among collinear orders", "method": {"name": "r²SCAN", "program": "dft", "known_error": "On metals of V to Ni other than oxides and halides in our tests, it told rightly whether a magnet has a net moment or is an antiferromagnet in 82 of 96, made strong magnets' net moments 14% too large on average, and gave moments to 13 of 22 that have no magnetic order. Its competing phases and elements may have used any of our builds. Put on one zero, their energies agreed within 0.13 meV per atom in nine of ten, but about one magnetic run in fifty ended in another state."}, "notes": ["The moments are spins alone, and a site's is that within a sphere whose radius is about 0.4 of its atom's shortest bond.", "A label such as Co1 counts that element's sites, in the structure's order.", "The values with spin–orbit coupling rest on a further run, with no atom moved and the spins started along c. All the others leave it out.", "Moments that are too large can reverse the polarisation's sign, as they do in iron.", "r²SCAN puts the magnetic metals Cr, Fe and Co too low in energy beside many of their compounds, so one that has been made can seem unstable, most of all where that element is among its competing phases.", "In our tests r²SCAN made most magnetic metals' net moments too large, a few by over half. A weak moment can be several times too large, and even a large one may not be real.", "The magnetic orders were compared without spin–orbit coupling, which is strong on Rh, and can change which is lowest."], "caution": "Some of these results are doubtful; see the notes after them.", "structure": {"cell": {"a": 8.418, "b": 3.765, "c": 5.879, "beta": 97.54}, "sites": [["Co", "2a", 0, 0, 0], ["Co", "4i", 0.284, 0, 0.8624], ["Rh", "4i", 0.1454, 0, 0.4194], ["Pt", "4i", 0.4282, 0, 0.269]], "relaxed_in": "r²SCAN", "starting_structure": "a calculated one from the Alexandria database"}, "values": {"magnetic_order": "ferromagnetic", "kind_of_order_is_decided_in_this_method": true, "net_moment_μB_per_formula_unit": 8.34, "magnetisation_T": 1.05, "site_moments_μB": {"Co1": 2.13, "Co2": 2.2, "Rh": 0.73, "Pt": 0.39}, "spin_polarisation_at_fermi_level_percent": -51, "with_spin_orbit": {"sizes_of_spin_moments_μB": {"Co": 2.17, "Rh": 0.73, "Pt": 0.38}, "net_spin_moment_μB_per_formula_unit": 8.29}, "without_it_on_the_same_k_points": {"sizes_of_spin_moments_μB": {"Co": 2.18, "Rh": 0.75, "Pt": 0.39}, "net_spin_moment_μB_per_formula_unit": 8.35}, "list_of_orders": [{"order": "parallel spins", "energy_meV_per_magnetic_atom": 0}, {"order": "spins opposed in none of the Co2–Co2 pairs at 2.60 Å, none of the Co1–Co2 pairs at 2.63 Å, 1/3 of the Co2–Co2 pairs at 4.62 Å and all of the Co1–Co2 pairs at 5.31 Å", "energy_meV_per_magnetic_atom": 42}, {"order": "spins opposed in none of the Co2–Co2 pairs at 2.60 Å, half of the Co1–Co2 pairs at 2.63 Å, 2/3 of the Co2–Co2 pairs at 4.62 Å and half of the Co1–Co2 pairs at 5.31 Å", "energy_meV_per_magnetic_atom": 149}, {"order": "spins opposed in all of the Co2–Co2 pairs at 2.60 Å, all of the Co1–Co2 pairs at 2.63 Å, 2/3 of the Co2–Co2 pairs at 4.62 Å and none of the Co1–Co2 pairs at 5.31 Å", "energy_meV_per_magnetic_atom": 197}]}, "ground_state": {"method": "r²SCAN", "program": "dft", "energy_above_hull_meV_per_atom": 38}, "notes_on_the_results": {"notes": ["By their coarse meshes of k-points, the list's energies can be several meV off.", "The polarisation is averaged over about 0.1 eV, and is negative since it favours the minority spin.", "This is the lowest state found from 16 collinear starts. The list's distances and energies, per Co, are from rougher runs with fewer k-points, on the structure relaxed from parallel spins. With the two compared states relaxed and with the full k-points, the best other state lies 39 meV per Co higher. The list leaves out further states, from +176 up."]}}